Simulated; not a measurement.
{"formula": "Ag3B6O10I", "space_group": "Pnma", "property": "effective masses", "method": {"name": "r²SCAN without spin–orbit coupling or phonons, as the bare bands' conductivity masses, averaged over each edge's carriers at 300 K", "program": "The DFT code and BoltzTraP2 26.3.1", "known_error": "We have no test on bands as narrow as its holes', whose masses depend strongly on the functional, and whose real carriers often hop as small polarons, while in our tests the electrons' masses of 12 semiconductors were 8% off HSE06's."}, "notes": ["A carrier's mass is the harmonic mean over directions.", "The distance to the next band is the least at one k-point, among the states within 0.1 eV of the edge.", "Spin–orbit coupling on its heavy atoms can change the masses markedly.", "The remaining notes are on the crystal's structure and ground state.", "r²SCAN puts Cu's and Ag's filled d levels too high, so such a compound's gap is typically 0.8 to 1.5 eV too narrow, and can close."], "values": {"electron_mass_mₑ": 0.7, "electron_masses_by_direction_mₑ": {"along a": 0.58, "along b": 0.77, "along c": 0.8}, "electron_density_of_states_mass_mₑ": 0.69, "effective_density_of_conduction_states_at_300_K_per_cm3": 1.4e+19, "conduction_bottom_at": "Γ", "distance_to_the_next_conduction_band_eV": 0.57, "hole_mass_mₑ": 3.2, "hole_masses_by_direction_mₑ": {"along b": 1.3, "along a": 10, "along c": 14}, "hole_density_of_states_mass_mₑ": 4.5, "effective_density_of_valence_states_at_300_K_per_cm3": 2.4e+20, "valence_top_at": "Γ", "distance_to_the_next_valence_band_eV": 0.0}, "structure": {"cell": {"a": 12.815, "b": 9.752, "c": 8.418}, "sites": [["Ag", "4c", 0.1149, 0.25, 0.0232], ["Ag", "8d", 0.0507, 0.1085, 0.3151], ["B", "4c", 0.1698, 0.25, 0.6268], ["B", "4c", 0.4732, 0.25, 0.8126], ["B", "8d", 0.1946, 0.618, 0.309], ["B", "8d", 0.2344, 0.0137, 0.5615], ["O", "4c", 0.0771, 0.25, 0.7228], ["O", "4c", 0.2637, 0.25, 0.7387], ["O", "8d", 0.0808, 0.6296, 0.3268], ["O", "8d", 0.1751, 0.1273, 0.5254], ["O", "8d", 0.213, 0.5065, 0.2013], ["O", "8d", 0.2443, 0.5959, 0.4618], ["I", "4c", 0.4124, 0.25, 0.3617]], "relaxed_in": "r²SCAN", "starting_structure": "a measured one from the Crystallography Open Database"}, "ground_state": {"method": "r²SCAN", "program": "dft", "energy_above_hull_meV_per_atom": 0, "magnetic_order": "none"}, "run_times": {"this_property": ["r²SCAN single point with band energies, 6 runs (80 atoms, 12 k-points): from 41 s (bands at 20 k-points) to 10 min (bands at 320 k-points) on 16 vCPUs (Intel Xeon), summing to 27 min.", "BoltzTraP2, band interpolation and Boltzmann transport (80 atoms, 10 bands, 339 irreducible k-points): 6 s on 4 vCPUs (AMD EPYC).", "Together these used 7.1 vCPU-hours."]}}